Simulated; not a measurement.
{"title": "On fluorinated α-Al₂O₃(0001), with 15.3 F per nm², one Al atom takes 1 PEt₃", "sort": "ligand addition", "process": "A model of a step in thermal atomic layer etching. Materials and reagents are varied systematically, so this pair needn't be a known or workable etch.", "surface": "fluorinated α-Al₂O₃(0001), with 15.3 F per nm². The reacting atom is one of the top Al atoms, chosen for its bonds to F. It starts with 3 O and 3 F as neighbours, of which no F is terminal.", "notation": "Each energy is that of its equation's right side less the left, so it's negative where energy is released. What isn't in square brackets is a gas. PEt₃ is triethylphosphine.", "series": [{"series": "On fluorides and fluorinated surfaces, a metal atom takes 1 PEt₃", "what_changes": "the surface", "here": "fluorinated α-Al₂O₃(0001), with 15.3 F per nm²"}, {"series": "On fluorinated α-Al₂O₃(0001), with 15.3 F per nm², one Al atom takes 1 of a neutral base", "what_changes": "the ligand", "here": "PEt₃"}, {"series": "On fluorinated α-Al₂O₃(0001), with 15.3 F per nm², one Al atom takes one PEt₃ after another", "what_changes": "their number", "here": 1}], "method": {"slab": "The slab was cut from the bulk crystal, with 4 Al–O₃–Al layers, of which the lowest is held. Each outer Al and its three O were replaced by three F. Its back has the same ending, which is held too. For this record DFT relaxed all but the 28 held atoms of the slab's 126 (Al₄₂O₄₂F₄₂), in a periodic cell of 12.58 by 12.58 Å at 120° (1.37 nm²) that is 25 Å high.", "dft": "Plane-wave PAW DFT in our DFT code, with a cutoff of 570 eV (around which the plane waves fade out), the Γ point alone, Gaussian smearing of 0.02 eV and a dipole correction. Each gas is one molecule in a box, at the same cutoff. Structures were converged on r²SCAN+rVV10's own forces, to 0.03 eV/Å unless a doubt says otherwise, by our optimiser, in which a learned potential only chooses the next point. Each energy is then a single point with a search for lower electronic states, magnetic ones included. The values in HSE06-D3(BJ), rev-vdW-DF2, RPBE and ωB97M-V are such single points on r²SCAN+rVV10's structures, and not those methods' own minima or saddles. RPBE has no dispersion term, so can put a state that dispersion binds, as it does a large adsorbed molecule, far too high. The values on a finer k-mesh are single points on the same structures.", "search": "Each changed surface was searched with the potential PET-MAD-S 1.6, learned from r²SCAN without spin, with D3(BJ) added, in 480 relaxations from random starts, short hot dynamics, ligands placed anew and hops of anions. Only forms in which every ligand is whole and bonded to the reacting atom, and no other metal atom has moved by over 1.6 Å, were counted. Those counts include a deeper search, from new starts and with more moves of anions, for the surface without its Al atom and 3 F. The vacancy was also searched without the limit on moves, which gained 0.1 eV at most. Molecules' shapes and spins were searched with the learned potential OrbMol-v2. DFT relaxed the lowest one or few of each, and its own lowest is given. A lower form may exist."}, "known_errors": ["This sort of step hasn't been checked against measurements on surfaces.", "A search with twice the effort and another seed led DFT to a form of one of the changed surfaces over 0.1 eV lower in 11 of 46 repeated cases (by up to 1.33 eV). Those repeats were made without any deeper search. On halides, slabs with 1.5 to 2.1 times the atoms changed 12 cases' energies by 0.076 eV on average (2.1% of their mean size), and by at most 0.22. VASP, on the same structures and where it found the same total moments, changed 26 cases' energies by 0.035 eV on average (1.3% of their mean size), and by at most 0.18. A finer k-mesh changed 24 cases' energies by 0.007 eV on average (0.2% of their mean size), and by at most 0.08.", "With two or more ligands on the atom, one search alone can miss a far lower form. ", "Molecules and crystals passed our check of the changes between like cases, against measured or tabulated enthalpies, which include the vibrations that these energies lack. r²SCAN+rVV10's mean errors, with their shares of the enthalpies' mean size, were 0.17 eV (5%) for 19 sublimations of halides, 0.10 eV (9%) for 13 gaseous dimers and adducts, 0.31 eV (33%) for 9 gas reactions that each exchange two to four F for Cl (half of it from InF₃ alone) and 0.33 eV (35%) for 4 reactions that form gaseous acetylacetonates. In the first two groups its values mostly lie above the enthalpies. On r²SCAN+rVV10's structures the four shares were 4, 8, 50 and 52% in HSE06-D3(BJ); 11, 10, 39 and 46% in rev-vdW-DF2; 43, 42, 41 and 53% in RPBE; 4, 5, 35 and 24% in ωB97M-V.", "Energies are electronic ones, extrapolated to no smearing, with no zero-point, thermal or entropy terms and no spin–orbit coupling. They hold for this slab and coverage, and the slab's size wasn't varied for this case.", "These are differences between minima. No barrier was calculated, nor any decomposition of the ligands, and each gas is the one written molecule, though some would condense or form larger ones."], "doubts": ["Its metal atoms are sixfold, under a closed layer of bridging F, so it's probably far less reactive than a rough fluorinated surface."], "values": [{"quantity": "energy for the atom to leave as its plain halide", "definition": "[the starting surface] → [the surface without its Al atom and 3 F] + AlF₃", "eV": {"r²SCAN+rVV10": 4.86, "HSE06-D3(BJ)": 4.6, "rev-vdW-DF2": 4.01, "RPBE": 2.45, "ωB97M-V": 4.67, "r²SCAN+rVV10 on a finer k-mesh": 4.86}, "agreement": "The 4 methods with dispersion agree on the sign, and span 0.85 eV, or 17% of r²SCAN+rVV10's value. RPBE, without dispersion, has the same sign as r²SCAN+rVV10."}, {"quantity": "energy of the whole removal from this site", "definition": "[the starting surface] + PEt₃ → [the surface without its Al atom and 3 F] + AlF₃(PEt₃)", "eV": {"r²SCAN+rVV10": 3.06, "HSE06-D3(BJ)": 2.82, "rev-vdW-DF2": 2.4, "RPBE": 1.09, "ωB97M-V": 3.02, "r²SCAN+rVV10 on a finer k-mesh": 3.06}, "agreement": "The 4 methods with dispersion agree on the sign, and span 0.66 eV, or 22% of r²SCAN+rVV10's value. RPBE, without dispersion, has the same sign as r²SCAN+rVV10."}], "notes": ["DFT gave no minimum for the Al atom with 1 PEt₃ on it. As it relaxed the proposed forms, a ligand was no longer bonded to the reacting atom. So the values that need it aren't given."], "states": {"about": "All of these are r²SCAN+rVV10's, unless a key names another method. An atom's number is its place in the cell, and a bonded neighbour is any atom within about 1.3 times the sum of the covalent radii. A slab's gap and edges are those of the whole thin slab at its k-points, surface states and underside included, so they aren't the material's own. Where a molecule has no bound empty level, its LUMO is a state of its box. The dipole is the whole cell's, and is positive where its positive end is on top. Numbers differ from state to state. Positions are those of the reacting atom, its ligands and their bonded neighbours, or of the atoms around a vacancy, with the vacuum along +z.", "each": [{"state": "the starting surface", "formula": "Al₄₂O₄₂F₄₂", "bonded_neighbours_Å": {"Al104": "F113 1.76, F116 1.76, F120 1.76, O79 1.92, O74 1.92, O73 1.92"}, "bonds_that_tie_it_to_the_surface_Å": {"Al104": [1.76, 1.76, 1.76, 1.92, 1.92, 1.92]}, "bader_charges_e": {"Al104": 2.62}, "gap_eV": {"r²SCAN+rVV10": 7.71, "HSE06-D3(BJ)": 8.7}, "band_edges_from_the_vacuum_eV": {"r²SCAN+rVV10": {"highest_filled": -9.32, "lowest_empty": -1.61}, "HSE06-D3(BJ)": {"highest_filled": -10.19, "lowest_empty": -1.5}}, "dipole_e_Å": -0.04, "positions_Å": "O73 1.11 0.96 10.24; O74 0.28 -1.44 10.24; O79 -1.39 0.48 10.24; Al104 0.00 0.00 11.48; F113 1.52 -0.31 12.31; F116 -1.03 -1.15 12.31; F120 -0.49 1.47 12.31"}, {"state": "PEt₃", "formula": "PC₆H₁₅", "other_starts_relaxed_by_dft_lie_higher_by_eV": [0.1], "bader_charges_e": {"P1": 1.51}}, {"state": "the surface without its Al atom and 3 F", "formula": "Al₄₁O₄₂F₃₉", "bonded_neighbours_Å": {"O74": "Al96 1.75, Al70 1.79, Al62 1.88", "O79": "Al92 1.75, Al69 1.79, Al62 1.88", "O73": "Al95 1.75, Al67 1.79, Al62 1.88", "Al96": "O74 1.75, O78 1.82, O83 1.86, F112 1.85, F118 1.86", "Al92": "O79 1.75, O76 1.82, O82 1.86, F106 1.85, F116 1.86", "Al95": "O73 1.75, O81 1.82, O88 1.86, F115 1.85, F111 1.86", "F116": "Al103 1.78, Al92 1.86", "F111": "Al99 1.78, Al95 1.86"}, "gap_eV": {"r²SCAN+rVV10": 6.72, "HSE06-D3(BJ)": 7.78}, "dipole_e_Å": 0.28, "positions_Å": "O73 7.45 11.89 10.23; O74 6.58 9.39 10.23; O79 4.84 11.39 10.23; Al92 4.46 12.93 10.98; Al95 8.96 11.46 10.98; Al96 5.44 8.29 10.98; F111 8.82 12.80 12.26; F116 3.37 12.13 12.26"}, {"state": "AlF₃(PEt₃)", "formula": "AlPC₆H₁₅F₃", "other_starts_relaxed_by_dft_lie_higher_by_eV": [0.09], "bonded_neighbours_Å": {"Al1": "F3 1.66, F4 1.66, F2 1.66, P5 2.42"}, "bader_charges_e": {"Al1": 2.56, "F2": -0.89, "F3": -0.89, "F4": -0.89, "P5": 1.47}, "homo_lumo_gap_eV": {"r²SCAN+rVV10": 6.75, "HSE06-D3(BJ)": 7.11}, "positions_Å": "Al1 7.56 11.28 10.23; F2 8.85 11.41 11.26; F3 6.16 10.69 10.92; F4 7.36 12.54 9.16; P5 8.25 9.45 8.81; C6 9.54 8.45 9.63; C7 9.06 7.85 10.95; C8 6.88 8.31 8.41; C9 7.26 7.05 7.64; C10 8.96 9.99 7.22; C11 10.05 11.05 7.40; H12 10.38 9.13 9.81; H13 9.90 7.68 8.94; H14 9.87 7.31 11.44; H15 8.71 8.63 11.62; H16 8.24 7.15 10.79; H17 6.40 8.06 9.36; H18 6.15 8.90 7.86; H19 7.72 7.29 6.68; H20 6.38 6.44 7.44; H21 7.96 6.43 8.20; H22 9.34 9.12 6.68; H23 8.13 10.39 6.64; H24 9.65 11.92 7.91; H25 10.89 10.67 7.97; H26 10.42 11.37 6.43"}, {"state": "AlF₃", "formula": "AlF₃", "bonded_neighbours_Å": {"Al1": "F4 1.63, F3 1.63, F2 1.63"}, "bader_charges_e": {"Al1": 2.6, "F4": -0.87}}]}, "run_times": ["r²SCAN+rVV10 relaxation in our DFT code, with the learned potential PET-MAD choosing the steps, 7 runs (122 to 148 atoms): 31 to 243 s each on 16 vCPUs (AMD EPYC).", "r²SCAN+rVV10 single point in our DFT code, with a search for lower electronic states, 10 runs (122 to 148 atoms): 44 to 237 s each on 16 vCPUs (AMD EPYC, Intel Xeon, Intel Xeon 6975P-C).", "search for low forms with the learned potential PET-MAD and D3(BJ), 5 runs (122 to 148 atoms): 1,738 to 4,270 s each on 16 vCPUs (AMD EPYC, Intel Xeon).", "search for low forms with the learned potential PET-MAD and D3(BJ) (126 atoms): 1,660 s on 32 vCPUs (Intel Xeon).", "rev-vdW-DF2 single point in our DFT code, with a search for lower electronic states, 3 runs (122 to 126 atoms): 33 to 85 s each on 16 vCPUs (AMD EPYC, Intel Xeon).", "RPBE single point in our DFT code, with a search for lower electronic states, 3 runs (122 to 126 atoms): 27 to 36 s each on 16 vCPUs (AMD EPYC).", "HSE06-D3(BJ) single point in our DFT code, with a search for lower electronic states, 3 runs (122 to 126 atoms): 11 to 13 s each on one H200.", "ωB97M-V single point in our DFT code, with a search for lower electronic states, 3 runs (122 to 126 atoms): 25 to 26 s each on one H200.", "search for a molecule's low forms with the learned potential OrbMol-v2, 3 runs (4 to 26 atoms): 21 to 93 s each on 8 vCPUs (AMD EPYC, Intel Xeon).", "r²SCAN+rVV10 relaxation of a molecule in our DFT code, with the learned potential OrbMol-v2 choosing the steps, 5 runs (4 to 26 atoms): 13 to 61 s each on 16 vCPUs (AMD EPYC).", "r²SCAN+rVV10 single point of a molecule in our DFT code, with a search for lower electronic states, 5 runs (4 to 22 atoms): 29 to 86 s each on 8 vCPUs (AMD EPYC, AMD EPYC 9755, Intel Xeon).", "rev-vdW-DF2 single point of a molecule in our DFT code, with a search for lower electronic states, 2 runs (4 to 22 atoms): 18 to 40 s each on 8 vCPUs (AMD EPYC).", "RPBE single point of a molecule in our DFT code, with a search for lower electronic states, 2 runs (4 to 22 atoms): 10 to 18 s each on 8 vCPUs (AMD EPYC).", "HSE06-D3(BJ) single point of a molecule in our DFT code, with a search for lower electronic states (22 atoms): 15 s on one H200.", "ωB97M-V single point of a molecule in our DFT code, with a search for lower electronic states (22 atoms): 21 s on one H200.", "r²SCAN+rVV10 single point of a molecule in our DFT code, with a search for lower electronic states, 3 runs (26 atoms): 45 to 128 s each on 16 vCPUs (AMD EPYC, Intel Xeon, Intel Xeon 6975P-C).", "rev-vdW-DF2 single point of a molecule in our DFT code, with a search for lower electronic states (26 atoms): 74 s on 16 vCPUs (Intel Xeon).", "RPBE single point of a molecule in our DFT code, with a search for lower electronic states (26 atoms): 22 s on 16 vCPUs (AMD EPYC).", "HSE06-D3(BJ) single point of a molecule in our DFT code, with a search for lower electronic states (26 atoms): 11 s on one H100.", "ωB97M-V single point of a molecule in our DFT code, with a search for lower electronic states (26 atoms): 20 s on one H100.", "HSE06-D3(BJ) single point of a molecule in our DFT code, with a search for lower electronic states (4 atoms): 20 s on 8 vCPUs (AMD EPYC).", "ωB97M-V single point of a molecule in our DFT code, with a search for lower electronic states (4 atoms): 63 s on 8 vCPUs (AMD EPYC)."]}